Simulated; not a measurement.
{"formula": "SrNi2Si2N", "space_group": "I4/mmm", "property": "plasma frequency and Fermi velocity", "method": {"name": "r²SCAN", "program": "The DFT code and BoltzTraP2 26.3.1", "known_error": "In our tests on 28 metals, its plasma frequencies missed the measured ones by 13% in the median and were mostly too high, most of all in the magnets Fe and FeSn, at 1.7 and 2.6 times the measured."}, "notes": ["BoltzTraP2 interpolated the bands from 525 irreducible k-points. The sums over the Fermi surface are at 300 K, without spin–orbit coupling. The plasma frequency is Drude's, unscreened. All electrons are taken to have one mean free path λ, which isn't calculated. Correlations that make electrons heavier are left out."], "values": {"plasma_frequency_eV": 3.93, "rms_fermi_velocity_1e5_m_per_s": 5.11, "resistivity_times_mean_free_path_1e-16_ohm_m2": 17.4, "lowest_plasma_frequency_eV": 2.72, "highest_plasma_frequency_eV": 4.41, "resistivity_times_mean_free_path_along_best_axis_1e-16_ohm_m2": 14.2, "resistivity_times_mean_free_path_along_worst_axis_1e-16_ohm_m2": 31.3}, "structure": {"cell": {"a": 3.83, "c": 11.819}, "sites": [["Sr", "2a", 0, 0, 0], ["Ni", "4d", 0, 0.5, 0.25], ["Si", "4e", 0, 0, 0.3538], ["N", "2b", 0, 0, 0.5]], "relaxed_in": "r²SCAN", "starting_structure": "a calculated one, made by putting other elements into a structure from the Materials Project or the Crystallography Open Database and relaxing it with the learned potential PET-OMat"}, "ground_state": {"method": "r²SCAN", "program": "dft", "energy_above_hull_meV_per_atom": 25, "magnetic_order": "none"}, "notes_on_the_results": {"notes": ["The plasma frequency is 4.41 eV in the ab plane and 2.72 along c, with a root mean square of 3.93. On their own k-mesh, these sums have 0.33 states per eV and atom at the Fermi level.", "The resistivity times λ is 14.2 × 10⁻¹⁶ Ω m² in the ab plane and 31.3 along c, with a harmonic mean of 17.4."]}, "run_times": {"this_property": ["r²SCAN single point with band energies, 4 runs (6 atoms, 512 k-points): from 10 s (bands at 87 k-points) to 25 s (bands at 320 k-points) on 4 vCPUs (AMD EPYC), summing to 70 s.", "r²SCAN single point with band energies (6 atoms, 512 k-points, bands at 525 k-points): 7 s on 16 vCPUs (AMD EPYC).", "BoltzTraP2, band interpolation and Boltzmann transport, 3 runs (6 atoms, 4 bands): from 5 s (87 irreducible k-points) to 7 s (525 irreducible k-points) on 4 vCPUs (AMD EPYC), summing to 17 s.", "Together these used 7.7 vCPU-minutes."]}}